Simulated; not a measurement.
{"formula": "AlP3O9", "space_group": "Cc", "property": "band gap", "method": {"name": "HSE06, without phonons or spin–orbit coupling, but for the values that name the coupling", "program": "dft"}, "notes": ["HSE06's band edges were sought on its k-mesh, at points where the ground state's bands lie at or near their edges, and where its own levels pointed to a narrower gap. So a place that symmetry doesn't fix is usually taken from those bands, and is only rough.", "Coordinates of k are in the reciprocal axes of the conventional cell."], "structure": {"cell": {"a": 12.892, "b": 18.735, "c": 9.248, "beta": 126.73}, "sites": [["Al", "4a", 0, 0.0795, 0], ["Al", "4a", 0.0022, 0.4117, 0.004], ["Al", "4a", 0.4812, 0.2552, 0.9687], ["P", "4a", 0.1234, 0.196, 0.3023], ["P", "4a", 0.1254, 0.1359, 0.8094], ["P", "4a", 0.1415, 0.4723, 0.8372], ["P", "4a", 0.2259, 0.3509, 0.7123], ["P", "4a", 0.2511, 0.318, 0.2539], ["P", "4a", 0.2647, 0.0157, 0.7721], ["P", "4a", 0.3521, 0.1371, 0.6578], ["P", "4a", 0.3562, 0.1988, 0.1568], ["P", "4a", 0.3694, 0.4686, 0.6824], ["O", "4a", 0.0119, 0.2121, 0.3057], ["O", "4a", 0.0243, 0.1094, 0.8266], ["O", "4a", 0.045, 0.4638, 0.8745], ["O", "4a", 0.0826, 0.171, 0.6379], ["O", "4a", 0.0917, 0.162, 0.1346], ["O", "4a", 0.1198, 0.4694, 0.2133], ["O", "4a", 0.1276, 0.3034, 0.5641], ["O", "4a", 0.1321, 0.3438, 0.0798], ["O", "4a", 0.1523, 0.0234, 0.1179], ["O", "4a", 0.1517, 0.3984, 0.7646], ["O", "4a", 0.213, 0.264, 0.3488], ["O", "4a", 0.2174, 0.1454, 0.467], ["O", "4a", 0.2179, 0.1889, 0.9703], ["O", "4a", 0.2223, 0.0728, 0.8537], ["O", "4a", 0.2699, 0.4048, 0.6249], ["O", "4a", 0.2819, 0.4764, 0.0237], ["O", "4a", 0.3321, 0.0593, 0.7029], ["O", "4a", 0.3347, 0.2731, 0.2146], ["O", "4a", 0.3406, 0.3182, 0.8782], ["O", "4a", 0.3416, 0.3714, 0.3898], ["O", "4a", 0.3652, 0.1879, 0.7912], ["O", "4a", 0.3684, 0.0256, 0.4318], ["O", "4a", 0.383, 0.1433, 0.2895], ["O", "4a", 0.4063, 0.4992, 0.8558], ["O", "4a", 0.4558, 0.2111, 0.1267], ["O", "4a", 0.4583, 0.1373, 0.6376], ["O", "4a", 0.4784, 0.4473, 0.6771]], "relaxed_in": "r²SCAN", "starting_structure": "a measured one from the Crystallography Open Database"}, "values": {"band_gap_eV": 7.99, "gap_type": "indirect, but nearly direct", "valence_top_at": "near k = (0.11, 0.14, −0.34)", "conduction_bottom_at": "Γ", "least_direct_gap_eV": 8.01, "least_direct_gap_at": "Γ", "band_gap_with_spin_orbit_eV": 7.99}, "ground_state": {"method": "r²SCAN", "program": "dft", "energy_above_hull_meV_per_atom": 0, "band_gap_eV": 6.76, "magnetic_order": "none"}, "notes_on_the_results": {"notes": ["At their nearest, the two edges' k-points lie 0.26 Å⁻¹ apart.", "Spin–orbit coupling doesn't change the gap in r²SCAN on this structure, and so is taken not to change HSE06's."], "on_the_method": {"known_error": "In our tests on 19 crystals other than halides to which it gave over 6 eV, HSE06 missed the measured gap, mostly an edge of absorption, by 0.65 eV on average, and was usually too narrow."}}, "run_times": {"this_property": ["HSE06 single point with band energies (78 atoms, 6 k-points, bands at 5 k-points): 2.0 min on 32 vCPUs (AMD EPYC).", "r²SCAN+SOC single point with band energies (78 atoms, 12 k-points, with a search for the band edges over many further k-points): 7.4 min on 16 vCPUs (AMD EPYC).", "Together these used 3.1 vCPU-hours.", "Of these, the runs added for a study of the band edges with spin–orbit coupling (methods run: r²SCAN+SOC) used 2.0 vCPU-hours.", "A calculation may also rest on runs that weren't added for it."]}}